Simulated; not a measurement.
{"formula": "AgSnGeS4", "space_group": "Imma", "property": "relaxed structure and formation energy", "method": {"name": "r²SCAN", "program": "dft", "known_error": "On compounds other than oxides and halides in our tests, it missed measured formation enthalpies by 0.06 eV per atom and volumes by 1.6% on average. Its competing phases and elements may have used any of our builds. Put on one zero, their energies agreed within 0.13 meV per atom in nine of ten, but about one magnetic run in fifty ended in another state."}, "notes": ["A learned potential took the relaxation's first steps, and DFT finished it. No distortion of lower symmetry was looked for, except any that an order of spins or orbitals brings, so the crystal may be unstable against one.", "The values with spin–orbit coupling rest on a further run, with no atom moved. All the others leave it out.", "The hull is built from a list of measured and predicted phases of these elements, in the same method. Most of those were relaxed by a learned potential and then loosely by DFT, which in a few left the potential's cell as it was.", "In our tests the cohesive energies of 22 transition metals missed by 0.4 eV per atom on average, and a compound carries its elements' errors in proportion.", "The states at the Fermi level are averaged over about 0.1 eV.", "A label such as S1 counts that element's sites, in the structure's order.", "Our list of phases has no other structure of this formula, so none was compared."], "values": {"formation_energy_eV_per_atom": -0.293, "energy_above_hull_meV_per_atom": 101, "cohesive_energy_eV_per_atom": 3.41, "band_gap_eV": 0.0, "states_at_fermi_level_per_eV_per_atom": 0.4, "unenhanced_sommerfeld_coefficient_mJ_per_K2_per_mol_of_atoms": 0.95, "density_g_per_cm3": 4.68, "volume_Å3_per_atom": 21.68, "magnetic_order": "none", "formation_energy_with_spin_orbit_eV_per_atom": -0.29, "band_gap_with_spin_orbit_eV": 0.0, "states_at_fermi_level_with_spin_orbit_per_eV_per_atom": 0.41, "dimensions_of_bonding": 3, "is_polar": false, "nearest_neighbours_Å": {"Ag–S": 2.45, "Ge–S": 2.55, "Sn–S": 2.56}, "neighbours": {"Ag": "4 S (2 at 2.45 and 2 at 2.51 Å) [AgS₄ tetrahedron, angles 102 to 116°]", "Sn": "6 S (2 at 2.56 and 4 at 2.60 Å) [SnS₆ octahedron, angles 85 to 95°]", "Ge": "6 S (4 at 2.55 and 2 at 2.59 Å) [GeS₆ octahedron, angles 86 to 94°]", "S1": "1 Ag at 2.45 Å, 2 Ge at 2.55 Å and 1 Sn at 2.56 Å", "S2": "1 Ag at 2.51 Å, 1 Ge at 2.59 Å and 2 Sn at 2.60 Å"}, "shortest_distances_of_other_pairs_Å": {"Ge–Ge": 3.7, "Sn–Ge": 3.77, "Sn–Sn": 3.83}, "lowest_mixture_of_other_formulas": [{"formula": "Ag2GeS3", "space_group": "Cc", "share_of_atoms": 0.429, "formation_energy_eV_per_atom": -0.301, "structure_is_from": "our own calculations"}, {"formula": "SnGeS3", "space_group": "P2_1/c", "share_of_atoms": 0.357, "formation_energy_eV_per_atom": -0.446, "structure_is_from": "the Materials Project"}, {"formula": "SnS2", "space_group": "P-3m1", "share_of_atoms": 0.214, "formation_energy_eV_per_atom": -0.492, "structure_is_from": "the Materials Project"}], "energy_above_that_mixture_meV_per_atom": 101}, "structure": {"cell": {"a": 7.407, "b": 7.668, "c": 10.689}, "sites": [["Ag", "4e", 0, 0.25, 0.6401], ["Sn", "4a", 0, 0, 0], ["Ge", "4c", 0.25, 0.25, 0.25], ["S", "8h", 0, 0.021, 0.2393], ["S", "8i", 0.2364, 0.25, 0.0081]], "relaxed_in": "r²SCAN", "before_relaxation": {"source": "a calculated one from the Alexandria database", "space_group": "Imma", "cell": {"a": 7.48, "b": 7.736, "c": 10.786}, "sites": [["Ag", "4e", 0, 0.25, 0.639], ["Sn", "4a", 0, 0, 0], ["Ge", "4c", 0.25, 0.25, 0.25], ["S", "8h", 0, 0.0207, 0.2392], ["S", "8i", 0.2361, 0.25, 0.0081]]}}, "notes_on_the_results": {"notes": ["Through its 4 S, Ag shares corners with 6 Sn and 6 Ge. Through its 6 S, Sn shares edges with 2 Sn and 4 Ge, and corners with 6 Ag. Through its 6 S, Ge shares edges with 4 Sn and 2 Ge, and corners with 6 Ag.", "The formation energy is relative to fcc Ag, grey Sn, diamond Ge and orthorhombic S₈.", "No lower state came from starting with parallel or opposed spins."]}, "run_times": {"relaxation_and_ground_state": ["The learned potential PET-MAD, first guess at the structure, which DFT may not use (14 atoms): 11 s on 4 vCPUs (AMD EPYC).", "r²SCAN single point, 3 runs (14 atoms): from 11 s (5×5×5 k-mesh, light settings) to 13 s (128 k-points, light settings) on 4 vCPUs (AMD EPYC), summing to 36 s.", "r²SCAN single point, 9 runs: from 9 s (14 atoms, 5×5×5 k-mesh, spin-polarised, light settings) to 30 s (28 atoms, 64 k-points, spin-polarised, light settings) on 16 vCPUs (AMD EPYC), summing to 2.5 min.", "r²SCAN relaxation (14 atoms, 5×5×5 k-mesh, 5 steps): 12 s on 16 vCPUs (AMD EPYC).", "r²SCAN single point with band energies (14 atoms, 144 k-points, bands at 153 k-points): 18 s on 16 vCPUs (AMD EPYC).", "r²SCAN single point with density of states (14 atoms, 4×4×4 k-mesh, 8×8×8 k-mesh for the density of states): 10 s on 16 vCPUs (AMD EPYC).", "r²SCAN+SOC single point with density of states (14 atoms, 4×4×4 k-mesh, 8×8×8 k-mesh for the density of states): 30 s on 16 vCPUs (AMD EPYC).", "Together these used 61 vCPU-minutes."]}}